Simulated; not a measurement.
{"formula": "C8H6O4", "space_group": "P-1", "property": "effective masses", "method": {"name": "r²SCAN+rVV10 without spin–orbit coupling or phonons, as the bare bands' conductivity masses, averaged over each edge's carriers at 300 K", "program": "The DFT code and BoltzTraP2 26.3.1"}, "notes": ["A carrier's mass is the harmonic mean over directions.", "The distance to the next band is the least at one k-point, among the states within 0.1 eV of the edge.", "Coordinates of k are in the reciprocal axes of the conventional cell.", "The remaining notes are on the crystal's structure and ground state.", "In a crystal of molecules, the gap in r²SCAN+rVV10 was typically 35 to 45% narrower than by G₀W₀ in our tests."], "caution": "The crystal's structure or ground state is in some doubt; see the notes after the results.", "values": {"electron_mass_mₑ": 3.8, "electron_masses_by_direction_mₑ": {"at 2° from [01−1]": 1.5, "at 11° from [011]": 10, "at 8° from the normal to the bc plane": 32}, "electron_density_of_states_mass_mₑ": 7.5, "effective_density_of_conduction_states_at_300_K_per_cm3": 5.2e+20, "conduction_bottom_at": "near k = (−0.47, 0.17, 0.13)", "distance_to_the_next_conduction_band_eV": 0.17, "hole_mass_mₑ": 7.3, "hole_masses_by_direction_mₑ": {"at 5° from c": 3.1, "at 14° from a": 20, "at 7° from the normal to the ac plane": 27}, "hole_density_of_states_mass_mₑ": 8.8, "effective_density_of_valence_states_at_300_K_per_cm3": 6.5e+20, "valence_top_at": "zone-boundary point k = (−0.5, 0.5, 0.5)", "distance_to_the_next_valence_band_eV": 0.08}, "structure": {"cell": {"a": 6.627, "b": 7.06, "c": 7.977, "alpha": 91.37, "beta": 104.56, "gamma": 113.79}, "sites": [["C", "2i", 0.0639, 0.2785, 0.0817], ["C", "2i", 0.1738, 0.3831, 0.3697], ["C", "2i", 0.1811, 0.1907, 0.3441], ["C", "2i", 0.2427, 0.4936, 0.534], ["C", "2i", 0.2573, 0.0992, 0.4802], ["C", "2i", 0.3212, 0.4037, 0.6745], ["C", "2i", 0.3287, 0.2103, 0.6495], ["C", "2i", 0.4098, 0.1238, 0.8033], ["H", "2i", 0.1096, 0.783, 1.0071], ["H", "2i", 0.1954, 0.3468, 0.014], ["H", "2i", 0.2391, 0.6438, 0.554], ["H", "2i", 0.261, 0.9489, 0.4592], ["H", "2i", 0.3795, 0.4854, 0.8062], ["H", "2i", 0.4522, 0.8827, 0.8828], ["O", "2i", 0.0896, 0.436, 0.2141], ["O", "2i", 0.0986, 0.1147, 0.1703], ["O", "2i", 0.3987, 0.9355, 0.7701], ["O", "2i", 0.4835, 0.2196, 0.954]], "relaxed_in": "r²SCAN+rVV10", "starting_structure": "a measured one from the Crystallography Open Database"}, "ground_state": {"method": "r²SCAN+rVV10", "program": "dft", "energy_above_hull_meV_per_atom": 240, "magnetic_order": "none"}, "notes_on_the_results": {"notes": ["The remaining notes are on the crystal's structure and ground state.", "Its volume ends 8% smaller and its cell's a ends 6% shorter than in the measured structure from which it began. The calculation leaves out thermal and zero-point expansion."], "on_the_method": {"known_error": "We have no test on crystals of molecules or on bands as narrow as its electrons' and holes', whose masses depend strongly on the functional, and whose real carriers often hop as small polarons."}}, "run_times": {"this_property": ["r²SCAN+rVV10 single point with band energies, 6 runs (36 atoms, 36 k-points): from 9 s (bands at 1 k-point) to 46 s (bands at 298 k-points) on 16 vCPUs (Intel Xeon), summing to 2.8 min.", "BoltzTraP2, band interpolation and Boltzmann transport (36 atoms, 4 bands, 534 irreducible k-points): 8 s on 4 vCPUs (AMD EPYC).", "Together these used 45 vCPU-minutes."]}}